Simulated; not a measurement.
{"formula": "Nd2Cu(SO4)2(TeO3)2", "space_group": "P-1", "property": "effective masses", "method": {"name": "r²SCAN without spin–orbit coupling or phonons, as the bare bands' conductivity masses, averaged over each edge's carriers at 300 K", "program": "Our DFT code and BoltzTraP2 26.3.1", "known_error": "We have no test on magnets or on bands as narrow as its electrons' and holes', whose masses depend strongly on the functional, and whose real carriers often hop as small polarons."}, "notes": ["A carrier's mass is the harmonic mean over directions.", "The distance to the next band is the least at one k-point, among the states within 0.1 eV of the edge.", "Real 4f levels, which are left out, can lie within the gap, and then take the place of a band edge.", "The moments are held in their order, which a real crystal may have lost at 300 K. Another order, even of nearly the same energy, can halve or double a heavy mass.", "Values are capped at 50 mₑ. A heavier mass is only rough, and the interpolation's noise can make it far too light.", "The remaining notes are on the crystal's structure and ground state.", "Nd is calculated as trivalent, with its 4f electrons held in the core, so their moment and levels are left out. Its PAW file is pslibrary's, regenerated with an added f projector that was set by agreement with VASP.", "The ground state's values with spin–orbit coupling are our DFT code's without it, plus the changes that VASP finds in r²SCAN, since our DFT code can't add it with our PAW files that hold 4f electrons in the core.", "r²SCAN can choose the wrong magnetic order, or give one to a crystal that really has none."], "caution": "Some of these results are doubtful; see the notes after them.", "values": {"electron_mass_mₑ": "over 50", "electron_masses_by_direction_mₑ": {"at 12° from the normal to the bc plane": 41, "at 5° from [01−1]": "over 50", "at 10° from [1−1−1]": "over 50"}, "electron_density_of_states_mass_mₑ": 19, "effective_density_of_conduction_states_at_300_K_per_cm3": 2.1e+21, "distance_to_the_next_conduction_band_of_its_spin_eV": 2.06, "hole_mass_mₑ": "over 50", "hole_masses_by_direction_mₑ": {"at 2° from [10−1]": "over 50", "at 19° from [110]": "over 50", "at 18° from [1−11]": "over 50"}, "hole_density_of_states_mass_mₑ": 18, "effective_density_of_valence_states_at_300_K_per_cm3": 2e+21, "distance_to_the_next_valence_band_of_its_spin_eV": 0.22}, "structure": {"cell": {"a": 5.232, "b": 8.027, "c": 8.329, "alpha": 62.01, "beta": 74.24, "gamma": 85.66}, "sites": [["Nd", "2i", 0.0685, 0.2489, 0.5198], ["Cu", "1a", 0, 0, 0], ["Te", "2i", 0.4912, 0.7333, 0.1467], ["S", "2i", 0.2532, 0.7444, 0.7562], ["O", "2i", 0.1339, 0.7461, 0.9353], ["O", "2i", 0.1488, 0.5838, 0.7466], ["O", "2i", 0.1799, 0.9163, 0.5977], ["O", "2i", 0.2547, 0.9279, 0.1496], ["O", "2i", 0.2649, 0.5641, 0.3815], ["O", "2i", 0.2706, 0.1842, 0.7669], ["O", "2i", 0.4553, 0.2594, 0.2777]], "relaxed_in": "r²SCAN", "starting_structure": "a measured one from the Crystallography Open Database"}, "ground_state": {"method": "r²SCAN", "program": "our DFT code", "energy_above_hull_meV_per_atom": 0, "magnetic_order_without_4f_moments": "antiferromagnetic"}, "notes_on_the_results": {"notes": ["Electrons: 41.0 mₑ at 12° from the normal to the bc plane, 170 at 5° from [01−1] and 1900 at 10° from [1−1−1], with a harmonic mean of 98. Their density-of-states mass, with all bands and valleys, is 19.3 mₑ. At the edge's own wavevector, the next band of its spin lies 2.30 eV higher. Among the states within 0.1 eV of the edge, that vertical distance falls to about 2.06 eV.", "Holes: 53 mₑ at 2° from [10−1], 390 at 19° from [110] and 560 at 18° from [1−11], with a harmonic mean of 130. Their density-of-states mass, with all bands and valleys, is 18.5 mₑ. At the edge's own wavevector, the next band of its spin lies 0.28 eV lower. Among the states within 0.1 eV of the edge, that vertical distance falls to about 0.22 eV.", "HSE06 puts a band edge in another valley, so the masses may differ from these.", "The gap of these bands, 1.77 eV, is well under HSE06's, 4.36, but HSE06 can overstate the gaps of such compounds, so either may be the nearer.", "The magnetic cell is twice as large as the crystal's primitive cell. That folds the bands, so the next band can be the same one, brought from another wavevector.", "The remaining notes are on the crystal's structure and ground state.", "Without a U, the gap in r²SCAN of a compound with moments on an open d shell can be several times too narrow."]}, "run_times": {"this_property": ["Our DFT code, r²SCAN single point with band energies, 5 runs (42 atoms, 80 k-points, spin-polarised): from 62 s (bands at 2 k-points) to 3.3 min (bands at 320 k-points) on 16 vCPUs (AMD EPYC), summing to 10 min.", "BoltzTraP2, band interpolation and Boltzmann transport (42 atoms, 6 bands, 51 irreducible k-points): 3 s on 4 vCPUs (AMD EPYC).", "Together these used 2.7 vCPU-hours."]}}